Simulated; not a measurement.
{"material": "amorphous SiO₂/largely crystalline HfO₂ with an oxide layer of 50% Bi and 50% La", "family": "dipole layers between amorphous silica and largely crystalline hafnia", "design": {"dopant": "La", "codopant": "Bi", "share": 50}, "added_cations_1e14_per_cm2": {"Bi": 3.63, "La": 3.63}, "method": "Learned potentials made this structure. NEP89 quenched the two films, and PET-MAD relaxed them, and then, with every mass set to 25 u, melted the middle of the stack at 5000 K, held it at 3200 K for 4.5 ps, cooled it to 1400 K in 9 ps and then to 100 K, and relaxed it. r²SCAN at 500 eV (PAW, Γ point, dipole correction) then relaxed it for up to 12 steps, towards 0.12 eV/Å. Atoms tagged 0 stayed where the potentials put them, and those tagged 2 moved as one body. The undoped stacks' and crystalline oxides' values were calculated beforehand in the DFT code, with the same PAW files. A threshold shift is the vacuum step of a blank, which is the same stack with a layer of HfO₂, less this stack's.", "check_against_measurements": "This method missed its check: for six elements, differences between mean shifts were 0.32 V off, where 0.25 was allowed and predicting no change gives 0.44. That supports a large change's direction, and not its size. The other quantities are unchecked. No measured shift was compared for Bi.", "limits": "There is no silicon channel, gate metal or fixed charge, and the layer was put at the interface by hand. The potentials have no explicit long-range electrostatics. PET-MAD's energies favour large dipoles more than r²SCAN's do, so it probably exaggerates differences between layers. The slab's free faces can set its gap. The melt's height is fixed by an assumed volume for each oxide, which the added thickness mostly repeats.", "note": "This is one small glass. Its step scatters from glass to glass by 0.6 to 1.2 V, depending on the layer, so only the mean of many is a prediction. A state's shares are as the DFT code divides it among the atoms, and another division would give other shares.", "zero_of_the_shifts": "The blank only adds HfO₂ to HfO₂, which should shift nothing, yet its vacuum step lies 0.26 ± 0.05 V from that of the stack with no layer, for an unknown cause. So the zero of these shifts is unsure by about that much, and those from the blank were mostly more negative than the measured ones.", "threshold_shift_of_all_cells_V": {"mean": -0.727, "standard_error": 0.077, "cells": 128, "mean_from_the_stack_with_no_layer": -0.463}, "r2SCAN": {"vacuum_step_hafnia_less_silica_eV": 0.099, "slab_gap_eV": 2.953, "highest_filled_state_shares": {"Si": 0.0, "O": 0.95, "Hf": 0.05, "La": 0.0, "Bi": 0.0}, "lowest_empty_state_shares": {"Si": 0.02, "O": 0.48, "Hf": 0.02, "La": 0.07, "Bi": 0.41}, "threshold_shift_V": -1.883, "largest_force_left_eV_per_angstrom": 0.105, "dopants": {"Bi": {"effective_coordination_number": 3.34, "oxygen_bond_angstrom": 2.162, "share_of_its_oxygens_on_Si": 0.08, "share_of_its_oxygens_on_Hf": 0.67}, "La": {"effective_coordination_number": 5.17, "oxygen_bond_angstrom": 2.427, "share_of_its_oxygens_on_Si": 0.37, "share_of_its_oxygens_on_Hf": 0.53}}, "Si_O_Si_bridges": 45, "oxygens_on_one_Si": 6, "O_O_bonds": 0}, "structure_from_the_learned_potentials": {"cell_angstrom": [10.5, 10.5, 30.0], "elements": "Si Si Si O O Si O Si O O O O O Si O Si O Si O O O Si O O Si O O O O O Si Si Si O Si Si O Si O O O O Si O Si O O O O O Si Si O O O Si Si O O O Si O O Si O O O O O O O O O O Hf O Hf Hf Hf O O Hf O O O O O O Hf Hf O Hf Hf O O Hf Hf O O Hf Hf Hf O O O Hf O Hf O Hf Hf O O O O O Hf O O Hf O O O O O O O O O O Hf O O O O O Hf O O Hf O O O Hf La La Bi O O Bi O O O La O Bi O O O O O Bi La O", "tags": "01111111100001010101110111110010001100111110011111000000000100001001011121112222112112211221212212122121211122121112112211112121121122212122222111111111111111111111", "positions_angstrom": [[6.223, 4.49, 6.728], [6.301, 4.554, 9.8], [8.366, 2.499, 10.792], [4.29, 2.87, 12.464], [10.277, 8.703, 14.331], [1.205, 5.577, 11.031], [0.846, 5.044, 9.545], [9.424, 8.844, 13.001], [0.05, 5.398, 12.109], [4.187, 0.811, 6.078], [7.568, 8.087, 6.179], [6.368, 3.982, 8.256], [7.666, 4.291, 5.98], [4.605, 7.068, 12.486], [9.73, 7.758, 7.661], [4.882, 1.374, 12.161], [4.166, 2.169, 8.272], [7.946, 1.254, 13.272], [9.373, 4.705, 7.915], [8.813, 2.333, 12.364], [4.119, 0.199, 12.939], [2.938, 9.582, 13.041], [4.89, 8.663, 6.533], [8.52, 10.254, 13.097], [7.313, 6.916, 13.966], [6.839, 6.057, 10.216], [8.42, 7.543, 12.947], [6.684, 9.105, 10.684], [3.679, 10.112, 8.371], [10.27, 10.38, 7.388], [7.262, 10.246, 9.613], [9.988, 9.17, 8.402], [6.169, 7.696, 6.988], [6.127, 0.39, 8.553], [6.224, 7.594, 10.164], [3.959, 4.294, 11.723], [9.416, 6.224, 5.631], [9.2, 7.764, 6.126], [9.651, 3.095, 10.081], [2.407, 4.558, 11.48], [3.444, 8.014, 13.091], [10.18, 8.845, 11.516], [1.107, 8.682, 10.718], [8.571, 9.499, 9.079], [10.389, 3.931, 8.927], [4.785, 7.404, 10.907], [7.868, 1.05, 10.353], [7.161, 3.55, 10.725], [1.644, 7.145, 10.84], [7.945, 1.898, 14.746], [9.216, 4.729, 6.284], [3.746, 9.859, 6.751], [6.428, 7.874, 8.612], [5.076, 3.48, 6.123], [2.205, 9.547, 6.211], [0.645, 10.102, 6.055], [0.906, 2.618, 6.385], [0.977, 9.071, 9.022], [0.717, 1.18, 5.583], [4.772, 4.419, 10.334], [3.995, 2.358, 6.652], [5.842, 6.102, 6.69], [2.51, 2.918, 6.26], [4.596, 0.791, 9.034], [4.631, 1.042, 10.606], [0.59, 2.769, 8.005], [10.373, 3.712, 5.709], [2.092, 9.65, 11.632], [10.183, 8.895, 5.36], [5.92, 7.427, 13.298], [6.403, 1.321, 12.693], [4.383, 5.479, 12.766], [9.736, 4.679, 22.818], [7.773, 9.73, 17.062], [6.318, 7.433, 17.24], [1.299, 8.473, 20.205], [0.987, 0.544, 23.111], [6.236, 8.453, 24.208], [2.732, 3.206, 24.21], [6.236, 9.926, 22.819], [6.709, 4.026, 17.695], [9.63, 2.203, 20.504], [6.235, 1.954, 22.625], [9.399, 1.072, 18.751], [6.06, 6.146, 18.996], [4.484, 1.91, 24.583], [0.986, 1.914, 24.583], [4.7, 0.683, 20.972], [8.025, 5.032, 19.008], [9.736, 3.208, 24.21], [2.737, 9.929, 22.825], [9.875, 7.572, 20.475], [6.233, 3.205, 24.21], [4.835, 9.089, 16.658], [0.986, 7.162, 24.584], [9.739, 8.457, 24.212], [4.648, 10.165, 19.31], [2.736, 1.957, 22.625], [3.99, 3.621, 16.795], [4.485, 0.543, 23.11], [4.483, 5.791, 23.104], [7.968, 10.052, 19.18], [6.239, 7.203, 22.621], [4.548, 6.082, 21.055], [7.982, 1.91, 24.581], [0.958, 10.168, 18.98], [1.263, 3.118, 14.876], [6.2, 2.154, 20.526], [7.987, 7.16, 24.577], [0.985, 5.796, 23.107], [6.225, 7.395, 20.58], [0.982, 4.357, 24.637], [8.044, 8.581, 20.653], [4.922, 6.167, 16.683], [2.952, 0.234, 18.499], [4.484, 4.351, 24.631], [0.882, 4.694, 19.322], [6.258, 8.732, 18.921], [9.742, 1.959, 22.627], [2.736, 8.455, 24.21], [5.232, 1.437, 15.89], [0.83, 0.756, 17.128], [2.782, 5.636, 18.965], [7.988, 0.786, 20.948], [7.984, 4.352, 24.633], [9.581, 3.678, 18.7], [9.738, 9.929, 22.823], [7.944, 6.077, 20.844], [7.816, 3.373, 20.42], [6.235, 4.676, 22.818], [2.809, 7.071, 20.552], [9.739, 8.952, 18.816], [4.487, 7.158, 24.577], [2.734, 7.206, 22.623], [9.746, 7.208, 22.624], [0.598, 0.624, 20.696], [7.984, 5.791, 23.106], [4.255, 8.483, 20.329], [2.732, 4.679, 22.822], [7.985, 0.541, 23.11], [4.488, 9.6, 24.635], [7.984, 9.601, 24.636], [0.988, 9.605, 24.64], [4.624, 4.734, 18.398], [9.735, 4.357, 13.85], [2.906, 1.477, 16.353], [3.001, 8.129, 15.924], [0.745, 3.362, 20.66], [1.552, 8.527, 17.317], [1.949, 4.787, 15.901], [7.5, 5.318, 14.164], [6.288, 0.854, 18.918], [1.342, 3.588, 17.552], [9.763, 7.879, 16.501], [9.944, 6.141, 19.064], [9.937, 2.295, 17.008], [0.001, 5.685, 15.603], [1.018, 6.059, 21.003], [7.31, 7.709, 15.378], [8.055, 6.522, 17.523], [4.87, 3.379, 19.762], [6.416, 10.235, 15.511], [6.096, 3.626, 15.621], [2.469, 9.852, 14.578]]}, "structure_after_r2SCAN": {"cell_angstrom": [10.5, 10.5, 30.0], "elements": "Si Si Si O O Si O Si O O O O O Si O Si O Si O O O Si O O Si O O O O O Si Si Si O Si Si O Si O O O O Si O Si O O O O O Si Si O O O Si Si O O O Si O O Si O O O O O O O O O O Hf O Hf Hf Hf O O Hf O O O O O O Hf Hf O Hf Hf O O Hf Hf O O Hf Hf Hf O O O Hf O Hf O Hf Hf O O O O O Hf O O Hf O O O O O O O O O O Hf O O O O O Hf O O Hf O O O Hf La La Bi O O Bi O O O La O Bi O O O O O Bi La O", "tags": "01111111100001010101110111110010001100111110011111000000000100001001011121112222112112211221212212122121211122121112112211112121121122212122222111111111111111111111", "positions_angstrom": [[6.223, 4.49, 6.728], [6.294, 4.556, 9.803], [8.367, 2.497, 10.781], [4.266, 2.877, 12.455], [10.257, 8.665, 14.255], [1.201, 5.584, 10.987], [0.849, 5.06, 9.494], [9.4, 8.808, 12.935], [0.024, 5.444, 12.035], [4.187, 0.811, 6.078], [7.568, 8.087, 6.179], [6.368, 3.982, 8.256], [7.666, 4.291, 5.98], [4.537, 7.084, 12.399], [9.73, 7.758, 7.661], [4.849, 1.375, 12.145], [4.166, 2.169, 8.272], [7.908, 1.204, 13.23], [9.373, 4.705, 7.915], [8.781, 2.304, 12.353], [4.085, 0.202, 12.916], [2.894, 9.6, 13.002], [4.89, 8.663, 6.533], [8.503, 10.223, 13.01], [7.254, 6.893, 13.845], [6.806, 6.063, 10.226], [8.394, 7.516, 12.86], [6.664, 9.11, 10.674], [3.679, 10.112, 8.371], [10.27, 10.38, 7.388], [7.259, 10.243, 9.61], [9.988, 9.17, 8.402], [6.169, 7.696, 6.988], [6.127, 0.39, 8.553], [6.191, 7.602, 10.161], [3.922, 4.288, 11.691], [9.416, 6.224, 5.631], [9.2, 7.764, 6.126], [9.665, 3.098, 10.089], [2.373, 4.522, 11.412], [3.41, 8.036, 13.049], [10.169, 8.811, 11.46], [1.106, 8.668, 10.695], [8.571, 9.499, 9.079], [10.389, 3.931, 8.927], [4.705, 7.417, 10.812], [7.876, 1.059, 10.31], [7.173, 3.559, 10.71], [1.676, 7.143, 10.807], [7.85, 1.812, 14.713], [9.216, 4.729, 6.284], [3.746, 9.859, 6.751], [6.428, 7.874, 8.612], [5.076, 3.48, 6.123], [2.205, 9.547, 6.211], [0.645, 10.102, 6.055], [0.906, 2.618, 6.385], [0.977, 9.071, 9.022], [0.717, 1.18, 5.583], [4.764, 4.394, 10.318], [3.995, 2.358, 6.652], [5.842, 6.102, 6.69], [2.51, 2.918, 6.26], [4.596, 0.791, 9.034], [4.591, 1.053, 10.594], [0.59, 2.769, 8.005], [10.373, 3.712, 5.709], [2.072, 9.666, 11.586], [10.183, 8.895, 5.36], [5.905, 7.431, 13.118], [6.383, 1.305, 12.614], [4.299, 5.505, 12.711], [9.591, 4.601, 22.661], [7.632, 9.676, 16.924], [6.212, 7.384, 17.109], [1.158, 8.421, 20.071], [0.842, 0.466, 22.954], [6.091, 8.374, 24.051], [2.587, 3.128, 24.054], [6.091, 9.848, 22.662], [6.588, 3.966, 17.57], [9.498, 2.145, 20.367], [6.091, 1.876, 22.469], [9.246, 1.031, 18.6], [5.939, 6.101, 18.849], [4.339, 1.831, 24.426], [0.841, 1.836, 24.427], [4.572, 0.6, 20.805], [7.901, 4.976, 18.884], [9.591, 3.13, 24.054], [2.592, 9.851, 22.668], [9.746, 7.516, 20.336], [6.088, 3.126, 24.053], [4.717, 9.059, 16.575], [0.841, 7.084, 24.427], [9.594, 8.378, 24.056], [4.519, 10.104, 19.142], [2.591, 1.878, 22.468], [3.857, 3.605, 16.685], [4.341, 0.464, 22.953], [4.339, 5.712, 22.947], [7.835, 9.995, 19.05], [6.094, 7.124, 22.464], [4.404, 6.013, 20.88], [7.837, 1.831, 24.425], [0.84, 10.109, 18.835], [1.209, 3.144, 14.714], [6.066, 2.081, 20.376], [7.842, 7.081, 24.42], [0.84, 5.717, 22.951], [6.082, 7.338, 20.437], [0.837, 4.278, 24.48], [7.917, 8.511, 20.514], [4.82, 6.126, 16.529], [2.818, 0.19, 18.349], [4.339, 4.272, 24.475], [0.749, 4.629, 19.183], [6.144, 8.68, 18.794], [9.597, 1.88, 22.47], [2.592, 8.376, 24.054], [5.088, 1.406, 15.734], [0.667, 0.684, 16.968], [2.64, 5.589, 18.79], [7.842, 0.72, 20.794], [7.839, 4.274, 24.476], [9.46, 3.628, 18.56], [9.593, 9.851, 22.667], [7.794, 6.007, 20.697], [7.683, 3.304, 20.266], [6.09, 4.598, 22.662], [2.667, 7.015, 20.402], [9.611, 8.907, 18.678], [4.342, 7.079, 24.42], [2.59, 7.128, 22.467], [9.602, 7.13, 22.468], [0.447, 0.56, 20.535], [7.84, 5.713, 22.949], [4.106, 8.407, 20.127], [2.588, 4.6, 22.665], [7.841, 0.462, 22.954], [4.343, 9.521, 24.478], [7.84, 9.523, 24.479], [0.843, 9.526, 24.484], [4.492, 4.698, 18.304], [9.697, 4.366, 13.766], [2.753, 1.452, 16.23], [2.897, 8.097, 15.832], [0.612, 3.297, 20.516], [1.447, 8.442, 17.227], [1.875, 4.762, 15.832], [7.422, 5.293, 14.033], [6.152, 0.801, 18.756], [1.217, 3.504, 17.414], [9.655, 7.821, 16.408], [9.809, 6.087, 18.924], [9.788, 2.24, 16.881], [-0.104, 5.65, 15.532], [0.883, 5.99, 20.842], [7.206, 7.684, 15.252], [7.928, 6.444, 17.366], [4.737, 3.323, 19.631], [6.272, 10.202, 15.393], [5.98, 3.589, 15.514], [2.387, 9.867, 14.517]]}, "run_times": ["melt and quench of 2 cells with the learned potential PET-MAD, 64 runs (164 atoms): 2,328 to 7,603 s each on 4 vCPUs (AMD EPYC, Intel Xeon).", "r²SCAN relaxation, 128 runs (164 atoms): 131 to 1,027 s each on 16 vCPUs (AMD EPYC, Intel Xeon).", "HSE06 single point, 4 runs (164 atoms): 417 to 1,067 s each on 16 vCPUs (AMD EPYC, Intel Xeon)."]}